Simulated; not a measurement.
{"material": "A free film of polar orthorhombic (Pca2₁) ZrO2 with (111) faces, 5 layers of cations thick, with its lattice free, bare", "series": ["A free film of polar orthorhombic (Pca2₁) ZrO2 with (111) faces, 5 layers of cations thick, bare. What changes is the strain.", "A free film of a compound in the phase polar orthorhombic (Pca2₁) with (111) faces, 5 layers of cations thick, with its lattice free, bare. What changes is the compound.", "A free film of ZrO2 with faces that come from the fluorite cube's {111}, 5 layers of cations thick, with its lattice free, bare. What changes is the phase and its face.", "A free film of polar orthorhombic (Pca2₁) ZrO2 with (111) faces, with its lattice free, bare. What changes is the thickness.", "A free film of polar orthorhombic (Pca2₁) ZrO2 with (111) faces, 5 layers of cations thick, with its lattice free. What changes is what cancels the polarisation's bound charge."], "method": "Plane-wave PAW DFT in VASP 6.6.1, with static nuclei and a 600 eV cutoff, on a neutral periodic film of Zr20O40 with 14 Å of vacuum and a dipole correction. It was cut from the crystal's r²SCAN+rVV10 structure (indexed on a cell of 5.273, 5.062 and 5.085 Å at 90.0°, 90.0° and 90.0°), with a face of 7.175 × 7.310 Å at 60.8°. Energies are on a 1×2 k-mesh that is shifted off Γ. Levels are on a 2×2 one with Γ, which can miss a band's edge, and so are HSE06's energies, as differences from r²SCAN+rVV10's. One-shot HSE06 is HSE06's energy and levels on r²SCAN+rVV10's orbitals, without self-consistency. There is no vibrational energy, substrate or electrode. It began as the film that was found at that lattice with the help of the learned potential PET-MAD, whose search is in its own record, and r²SCAN+rVV10 then relaxed its atoms and its face's cell, with steps from PET-MAD. Areas are those before that, and its bonds are compared with the crystal's with that strain undone. Every atom was free, with no symmetry. The other functionals' values are single points on that structure and on its crystal's. By our own marks, a film keeps its phase if at most a twentieth of its middle layers' bonds break, as few are new, and as vectors they lie within 0.35 Å of the crystal's on average. A bond that moves by over 1.2 Å counts as broken.", "known_errors": ["r²SCAN+rVV10's bare surface energies, as means over Wulff shapes, against 17 measured on oxides, nearly all by calorimetry on powders: 28% off on average (our mark is 25%), and 7 are too large in size; the changes between them are 79% off (mark 50%), and 37 of 49 go the right way. This missed our marks. The measurements disagree too: monoclinic ZrO2 has 3.45 J/m² by its heat of solution (Radha et al., 2009), and 1.93 by that of adsorbing water (Drazin and Castro, 2015).", "r²SCAN+rVV10's shifts of the outer atoms, against 18 from diffraction on TiO2, Al2O3, MgO and ZnO: 64% off on average (our mark is 40%), and 12 are too large in size; 16 of 18 have the right sign. This missed our marks.", "The crystals' ionisation energies in HSE06, one-shot or self-consistent, against 9 from photoemission on oxides and GaN: 7% off on average (our mark is 10%), and 3 are too large in size; the changes between them are 71% off (mark 50%), and 24 of 27 go the right way. This missed our marks.", "A search with twice the effort, from another seed, found a lower form, by over 0.02 J/m², in 0 of 40 bare films that keep their phase. The largest gain was 0.00 J/m², or 0% of their mean surface energy.", "The records give the forms so found, but a film with no such start may have missed as much.", "In PBEsol, Quantum ESPRESSO's energies for each area differ from VASP's by 1.1% on average, in 82 of our bare films.", "On average over the 319 of our bare ZrO2 films that had both, one-shot HSE06 differs from self-consistent HSE06 by 0.2% in the energy for each area, +0.05 eV (+0.6%) in the ionisation energy and +0.12 eV (+2.4%) in the gap."], "doubts": ["Some of these results are doubtful; see the notes after them."], "thickness_at_the_crystal's_density_nm": 1.48, "r²SCAN+rVV10_phase": "Of the 53 bonds that its middle has as cut, it has broken 0, and it has made 0 new. As vectors they lie 0.11 Å from the crystal's. The coordination there is 6.6. So it keeps its phase.", "energies": {"about": "The film's energy over that of its crystal, for the area of its two faces, so it's their mean.", "excess_energy_J_per_m2": {"r²SCAN+rVV10": 1.557, "r²SCAN": 1.329, "PBEsol": 1.248, "LDA": 1.452, "one-shot HSE06": 1.202, "spread_as_percent_of_the_main_value": 23}, "the_compound's_usual_phase": "monoclinic (P2₁/c)", "the_film's_energy_over_that_phase's_crystal_meV_per_cation": {"r²SCAN+rVV10": 479.6, "r²SCAN": 429.6, "PBEsol": 408.8, "LDA": 454.7, "one-shot HSE06": 405.6}, "its_own_crystal's_part_of_that_meV_per_cation": {"r²SCAN+rVV10": 34.8, "r²SCAN": 50.0, "PBEsol": 52.3, "LDA": 40.1, "one-shot HSE06": 62.4}}, "r²SCAN+rVV10_stress": {"principal_strains_percent": [-0.69, -1.54], "energy_gained_by_freeing_the_lattice_meV_per_cation": 9.4}, "r²SCAN+rVV10_polarisation": {"the_crystal's_bound_charge_by_formal_charges": "0.91 e on each face of the cell (32 μC/cm²), positive on the bottom", "cations'_mean_shift_against_the_anions_along_x_y_and_the_normal_A": {"in_the_crystal": [0.205, -0.115, -0.169], "in_the_film's_middle": [0.199, -0.097, -0.063]}, "about_that_shift": "The film's is the crystal's, plus the mean change in each middle cation's offset from the centre of the 8 anions that are its nearest in the unstrained crystal. ", "that_shift_in_the_middle_along_the_crystal's_as_percent_of_it": 75}, "levels_eV": {"the_top's_vacuum_over_the_bottom's": {"r²SCAN+rVV10": 1.57, "r²SCAN": 1.56, "PBEsol": 1.41, "LDA": 1.44}, "about_the_edges": "Against the vacuum beside each face. The film's own edges are its last filled and first empty levels, wherever in the film they lie. The crystal's edges are those of the bulk, placed by the mean potential at the middle layers' cations, so they leave out surface states and confinement.", "the_film's_own_edges": {"r²SCAN+rVV10": {"top": {"ionisation_energy": 7.29, "electron_affinity": 4.41}, "bottom": {"ionisation_energy": 5.72, "electron_affinity": 2.85}, "gap": 2.87}, "one-shot HSE06": {"top": {"ionisation_energy": 8.03, "electron_affinity": 3.96}, "bottom": {"ionisation_energy": 6.46, "electron_affinity": 2.39}, "gap": 4.07}}, "the_crystal's_edges": {"r²SCAN+rVV10": {"top": {"ionisation_energy": 8.22, "electron_affinity": 3.83}, "bottom": {"ionisation_energy": 6.66, "electron_affinity": 2.27}, "gap": 4.39}, "one-shot HSE06": {"top": {"ionisation_energy": 8.96, "electron_affinity": 3.36}, "bottom": {"ionisation_energy": 7.4, "electron_affinity": 1.8}, "gap": 5.6}}}, "r²SCAN+rVV10_structure": {"about": "Coordinations are Hoppe's effective ones, with their weighted bond lengths. An anion's charge is Bader's, with its hydrogens'. A face's anions are those down to 1.2 Å under its outer layer of cations.", "space_group_within_0.05_A": "P1", "its_cut_leaves_two_like_faces": false, "the_crystal": {"coordination": 6.8, "bond_A": 2.148, "bader_charge_e": 2.68, "anions": ["4 O on 3 cations at 2.12 Å, -1.33 e", "4 O on 4 cations at 2.19 Å, -1.35 e"]}, "layers_of_cations_from_the_top": {"coordination": [5.6, 6.6, 6.6, 6.7, 5.5], "bond_A": [2.115, 2.132, 2.133, 2.131, 2.111], "bader_charge_e": [2.65, 2.68, 2.68, 2.68, 2.64]}, "spacings_between_them_A": [3.006, 3.021, 3.021, 2.989], "their_changes_from_the_crystal's_percent": [1.3, 1.9, 1.9, 0.8], "each_face's_anions_and_any_foreign_ones_inside": {"top": ["2 O on 2 cations at 1.99 Å, -1.25 e", "4 O on 3 cations at 2.14 Å, -1.34 e", "2 O on 4 cations at 2.20 Å, -1.34 e"], "bottom": ["2 O on 2 cations at 2.02 Å, -1.28 e", "3 O on 3 cations at 2.17 Å, -1.34 e", "3 O on 4 cations at 2.22 Å, -1.36 e"]}, "cell_A": [[7.099, 0.03, 0.0], [3.561, 6.318, 0.0], [0.0, 0.0, 28.3]], "fractional_positions": {"O": "0.2542 0.2726 0.7523; 0.7446 0.9425 0.7437; 0.7878 0.3325 0.7380; 0.3018 0.8599 0.7377; 0.1382 0.6450 0.7113; 0.6624 0.6757 0.6892; 0.5254 0.2599 0.6769; 0.1140 0.1833 0.6769; 0.9314 0.9506 0.6470; 0.4004 0.6338 0.6363; 0.9827 0.5404 0.6320; 0.4644 0.9949 0.6303; 0.8004 0.3345 0.6049; 0.3259 0.3551 0.5823; 0.7837 0.8676 0.5725; 0.1797 0.9457 0.5695; 0.5896 0.6368 0.5403; 0.0583 0.3236 0.5292; 0.6428 0.2269 0.5244; 0.1284 0.6761 0.5238; 0.4617 0.0187 0.4996; 0.9867 0.0378 0.4756; 0.4418 0.5511 0.4656; 0.8372 0.6362 0.4620; 0.2441 0.3180 0.4339; 0.7155 0.0127 0.4233; 0.3038 0.9117 0.4194; 0.7901 0.3636 0.4161; 0.1222 0.7090 0.3913; 0.6428 0.7270 0.3687; 0.4846 0.3254 0.3615; 0.1110 0.2174 0.3574; 0.8845 0.0251 0.3253; 0.9776 0.5794 0.3192; 0.4195 0.6316 0.3104; 0.4715 0.0485 0.3096; 0.7926 0.3955 0.2705; 0.2909 0.4022 0.2581; 0.1785 0.9792 0.2541; 0.8149 0.8270 0.2477", "Zr": "0.9741 0.9930 0.7170; 0.9919 0.4611 0.7136; 0.4584 0.0272 0.7133; 0.4717 0.5428 0.7095; 0.6570 0.6771 0.6120; 0.6438 0.1665 0.6102; 0.1403 0.2118 0.6053; 0.1265 0.7017 0.6011; 0.3188 0.3559 0.5044; 0.3065 0.8499 0.5030; 0.8000 0.8980 0.4994; 0.7885 0.3891 0.4948; 0.9752 0.0410 0.3974; 0.9763 0.5243 0.3952; 0.4586 0.5906 0.3945; 0.4528 0.0664 0.3875; 0.5781 0.2906 0.2941; 0.6673 0.7192 0.2928; 0.1329 0.2453 0.2850; 0.0869 0.7750 0.2803"}}, "notes_on_the_results": {"doubts": ["By formal charges, the crystal's polarisation and any moved ions leave over 11 μC/cm² on each face. So its energy and stress include those of the field and the changed polarisation throughout it, and aren't its faces' own."]}, "run_times": ["a crystal's r²SCAN+rVV10 relaxation in VASP, with steps from PET-MAD, 2 runs (12 atoms): 274 to 1,361 s each on 16 vCPUs (AMD EPYC).", "a search of the faces with the learned potential PET-MAD, 2 runs (60 atoms): 288 to 628 s each on 16 vCPUs (AMD EPYC, Intel Xeon).", "a film's r²SCAN+rVV10 relaxation in VASP, with steps from PET-MAD, 4 runs (60 atoms): 636 to 2,165 s each on 16 vCPUs (AMD EPYC).", "relaxations with the learned potential PET-MAD (60 atoms): 103 s on 8 vCPUs (Intel Xeon).", "a film's single points in VASP, in r²SCAN+rVV10, r²SCAN, PBEsol and the LDA, with Bader's charges by critic2 (60 atoms): 1,544 s on 16 vCPUs (Intel Xeon).", "a film's one-shot HSE06 single point in VASP, after one in r²SCAN+rVV10 (60 atoms): 1,248 s on 16 vCPUs (AMD EPYC).", "a crystal's single points in VASP, in r²SCAN+rVV10, r²SCAN, PBEsol and the LDA, with Bader's charges by critic2 (12 atoms): 209 s on 8 vCPUs (Intel Xeon).", "a crystal's one-shot HSE06 single point in VASP, after one in r²SCAN+rVV10, 3 runs (12 atoms): 171 to 297 s each on 8 vCPUs (AMD EPYC).", "a crystal's single points in VASP, in r²SCAN+rVV10, r²SCAN, PBEsol and the LDA, with Bader's charges by critic2, 2 runs (12 atoms): 179 to 240 s each on 16 vCPUs (AMD EPYC)."]}